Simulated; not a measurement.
{"material": "amorphous SiO₂/largely crystalline HfO₂ with an oxide layer of 50% Ba and 50% Li", "family": "dipole layers between amorphous silica and largely crystalline hafnia", "design": {"dopant": "Li", "codopant": "Ba", "share": 50}, "added_cations_1e14_per_cm2": {"Ba": 3.63, "Li": 3.63}, "method": "Learned potentials made this structure. NEP89 quenched the two films, and PET-MAD relaxed them, and then, with every mass set to 25 u, melted the middle of the stack at 5000 K, held it at 3200 K for 4.5 ps, cooled it to 1400 K in 9 ps and then to 100 K, and relaxed it. r²SCAN at 500 eV (PAW, Γ point, dipole correction) then relaxed it for up to 12 steps, towards 0.12 eV/Å. Atoms tagged 0 stayed where the potentials put them, and those tagged 2 moved as one body. The undoped stacks' and crystalline oxides' values were calculated beforehand in the DFT code, with the same PAW files. A threshold shift is the vacuum step of a blank, which is the same stack with a layer of HfO₂, less this stack's.", "check_against_measurements": "This method missed its check: for six elements, differences between mean shifts were 0.32 V off, where 0.25 was allowed and predicting no change gives 0.44. That supports a large change's direction, and not its size. The other quantities are unchecked. No measured shift was compared for Ba. No measured shift was compared for Li.", "limits": "There is no silicon channel, gate metal or fixed charge, and the layer was put at the interface by hand. The potentials have no explicit long-range electrostatics. PET-MAD's energies favour large dipoles more than r²SCAN's do, so it probably exaggerates differences between layers. The slab's free faces can set its gap. The melt's height is fixed by an assumed volume for each oxide, which the added thickness mostly repeats.", "note": "This is one small glass. Its step scatters from glass to glass by 0.6 to 1.2 V, depending on the layer, so only the mean of many is a prediction. A state's shares are as the DFT code divides it among the atoms, and another division would give other shares.", "zero_of_the_shifts": "The blank only adds HfO₂ to HfO₂, which should shift nothing, yet its vacuum step lies 0.26 ± 0.05 V from that of the stack with no layer, for an unknown cause. So the zero of these shifts is unsure by about that much, and those from the blank were mostly more negative than the measured ones.", "threshold_shift_of_all_cells_V": {"mean": -1.158, "standard_error": 0.077, "cells": 126, "mean_from_the_stack_with_no_layer": -0.893}, "r2SCAN": {"vacuum_step_hafnia_less_silica_eV": 0.274, "slab_gap_eV": 3.694, "highest_filled_state_shares": {"O": 0.93, "Si": 0.0, "Hf": 0.06, "Ba": 0.0, "Li": 0.0}, "lowest_empty_state_shares": {"O": 0.68, "Si": 0.26, "Hf": 0.01, "Ba": 0.03, "Li": 0.02}, "threshold_shift_V": -1.688, "largest_force_left_eV_per_angstrom": 0.062, "dopants": {"Ba": {"effective_coordination_number": 6.05, "oxygen_bond_angstrom": 2.739, "share_of_its_oxygens_on_Si": 0.64, "share_of_its_oxygens_on_Hf": 0.55}, "Li": {"effective_coordination_number": 3.15, "oxygen_bond_angstrom": 1.954, "share_of_its_oxygens_on_Si": 0.58, "share_of_its_oxygens_on_Hf": 0.67}}, "Si_O_Si_bridges": 42, "oxygens_on_one_Si": 13, "O_O_bonds": 0}, "structure_from_the_learned_potentials": {"cell_angstrom": [10.5, 10.5, 28.0], "elements": "O O O O O Si Si O Si Si Si O Si Si O O O Si O Si Si O O Si Si Si O O O O O Si O O O O O O O O Si O O O Si O O O O O O O O Si O O O Si Si O Si Si Si O Si O Si O O O O O Hf O O O Hf O Hf O O O O O O O Hf O O O Hf Hf O O O O Hf O O O O O O Hf Hf O Hf O Hf O O Hf O O Hf Hf O O Hf O Hf O Hf O Hf O Hf O O Hf O Hf O O Hf O O O O O O O Hf Hf Ba Li Ba Ba O O Li Li O O O Ba O Li", "tags": "10101100000011110010110100110001001100111010000101011100101101001011011021122222121211221221222121211111111222211122211221121112221212122121121111111111111111", "positions_angstrom": [[7.027, 1.389, 13.493], [6.463, 9.793, 5.018], [8.494, 9.08, 14.934], [7.145, 3.904, 5.399], [5.541, 4.939, 15.491], [9.401, 0.798, 8.786], [5.062, 9.721, 5.856], [4.737, 3.018, 5.942], [2.286, 0.317, 5.936], [1.471, 7.931, 7.205], [6.609, 5.971, 8.291], [3.157, 4.156, 7.672], [0.912, 7.417, 12.201], [9.303, 5.254, 11.617], [1.331, 8.303, 8.808], [0.296, 7.583, 13.666], [5.326, 6.929, 7.917], [5.747, 4.28, 6.134], [2.49, 6.867, 12.175], [3.699, 2.698, 7.132], [1.041, 9.511, 9.889], [4.355, 0.029, 9.702], [3.79, 0.089, 5.3], [4.124, 4.136, 15.3], [8.681, 3.822, 5.967], [6.807, 9.943, 8.286], [10.015, 10.062, 9.588], [4.048, 7.961, 10.309], [4.597, 8.189, 5.747], [6.177, 4.528, 7.685], [0.676, 4.201, 8.311], [3.365, 1.341, 9.953], [8.748, 3.639, 7.587], [8.982, 10.395, 5.079], [0.025, 6.31, 11.401], [6.61, 5.699, 9.856], [1.889, 9.407, 6.648], [8.011, 6.479, 7.571], [9.693, 2.216, 9.522], [7.738, 0.714, 8.773], [2.24, 4.208, 9.007], [4.516, 2.015, 8.351], [4.06, 1.801, 11.412], [9.978, 0.842, 7.295], [9.97, 1.032, 5.679], [5.452, 10.163, 7.395], [8.366, 7.775, 5.256], [2.401, 2.82, 9.836], [2.732, 6.909, 6.953], [1.964, 0.352, 9.926], [0.962, 0.732, 5.072], [6.589, 3.999, 11.928], [7.134, 7.085, 16.091], [3.581, 6.562, 10.983], [9.45, 2.54, 5.32], [2.49, 1.681, 6.809], [4.95, 6.062, 11.774], [7.912, 9.303, 5.597], [4.991, 9.309, 10.513], [6.415, 9.117, 9.638], [9.066, 6.73, 6.311], [8.134, 8.32, 16.376], [4.341, 6.862, 6.607], [4.889, 5.607, 5.702], [6.485, 5.512, 11.492], [9.337, 5.275, 5.629], [9.736, 3.725, 8.89], [5.172, 9.714, 12.058], [0.046, 7.358, 6.641], [2.834, 5.452, 9.972], [9.118, 4.641, 10.067], [7.828, 9.237, 7.231], [9.569, 9.368, 21.442], [1.127, 3.834, 18.056], [2.869, 5.005, 14.767], [0.181, 0.618, 21.162], [6.9, 7.617, 22.533], [5.749, 2.368, 22.972], [4.309, 2.366, 21.452], [2.941, 9.359, 22.914], [1.648, 9.023, 18.887], [0.496, 5.868, 22.978], [6.367, 3.937, 17.945], [5.749, 5.871, 22.972], [4.253, 2.796, 14.37], [9.254, 2.32, 19.149], [6.901, 4.118, 22.538], [2.939, 5.862, 22.926], [4.353, 7.368, 17.107], [0.182, 4.116, 21.165], [9.566, 2.368, 21.445], [3.239, 7.636, 18.746], [2.904, 0.616, 20.967], [5.429, 4.116, 21.156], [2.94, 2.358, 22.931], [8.89, 1.084, 16.76], [9.567, 5.868, 21.441], [1.62, 6.579, 18.137], [0.497, 2.365, 22.982], [6.456, 1.149, 18.816], [3.76, 2.364, 19.27], [1.219, 1.01, 17.779], [3.772, 0.744, 17.157], [4.921, 0.964, 13.28], [5.301, 2.164, 17.668], [7.195, 6.179, 18.642], [10.489, 7.711, 18.76], [5.43, 7.614, 21.147], [4.312, 5.864, 21.451], [2.906, 7.604, 20.966], [8.188, 2.371, 22.91], [5.847, 6.024, 17.248], [0.898, 2.253, 15.432], [4.077, 5.778, 19.25], [1.649, 7.613, 22.551], [1.647, 4.113, 22.558], [8.157, 4.118, 20.953], [1.75, 9.398, 15.74], [2.709, 0.311, 18.899], [8.156, 0.622, 20.953], [6.898, 0.618, 22.535], [9.694, 5.9, 19.342], [10.354, 2.428, 17.232], [8.188, 9.368, 22.903], [2.868, 4.145, 18.774], [5.546, 10.161, 14.766], [8.26, 0.453, 18.649], [2.904, 4.105, 20.974], [0.498, 9.365, 22.979], [4.314, 9.364, 21.444], [9.445, 9.394, 19.325], [1.649, 0.614, 22.553], [9.041, 4.082, 16.967], [0.185, 7.618, 21.157], [8.216, 4.506, 18.788], [5.749, 9.368, 22.965], [8.189, 5.872, 22.905], [6.41, 1.969, 16.083], [8.159, 7.616, 20.95], [4.141, 9.396, 19.328], [3.812, 3.756, 16.955], [5.427, 0.618, 21.15], [7.305, 0.415, 15.236], [2.252, 0.729, 15.765], [1.915, 3.055, 12.963], [7.852, 3.078, 12.986], [0.587, 5.581, 15.894], [3.836, 8.19, 14.608], [9.584, 4.117, 12.686], [0.962, 8.809, 11.351], [0.089, 8.863, 15.153], [8.798, 7.828, 13.508], [7.927, 6.204, 11.993], [7.463, 9.529, 17.23], [9.615, 7.789, 16.928], [6.395, 2.682, 9.858], [3.044, 0.543, 13.911], [7.211, 3.664, 16.127]]}, "structure_after_r2SCAN": {"cell_angstrom": [10.5, 10.5, 28.0], "elements": "O O O O O Si Si O Si Si Si O Si Si O O O Si O Si Si O O Si Si Si O O O O O Si O O O O O O O O Si O O O Si O O O O O O O O Si O O O Si Si O Si Si Si O Si O Si O O O O O Hf O O O Hf O Hf O O O O O O O Hf O O O Hf Hf O O O O Hf O O O O O O Hf Hf O Hf O Hf O O Hf O O Hf Hf O O Hf O Hf O Hf O Hf O Hf O O Hf O Hf O O Hf O O O O O O O Hf Hf Ba Li Ba Ba O O Li Li O O O Ba O Li", "tags": "10101100000011110010110100110001001100111010000101011100101101001011011021122222121211221221222121211111111222211122211221121112221212122121121111111111111111", "positions_angstrom": [[7.058, 1.293, 12.971], [6.463, 9.793, 5.018], [8.353, 8.976, 14.448], [7.145, 3.904, 5.399], [5.369, 4.945, 14.957], [9.383, 0.8, 8.781], [5.062, 9.721, 5.856], [4.737, 3.018, 5.942], [2.286, 0.317, 5.936], [1.471, 7.931, 7.205], [6.609, 5.971, 8.291], [3.157, 4.156, 7.672], [0.865, 7.408, 11.991], [9.322, 5.353, 11.477], [1.308, 8.305, 8.788], [0.087, 7.42, 13.373], [5.326, 6.929, 7.917], [5.747, 4.28, 6.134], [2.438, 6.883, 12.037], [3.699, 2.698, 7.132], [1.023, 9.546, 9.828], [4.179, -0.153, 9.473], [3.79, 0.089, 5.3], [3.994, 4.096, 14.767], [8.681, 3.822, 5.967], [6.807, 9.943, 8.286], [9.97, 10.044, 9.562], [4.018, 7.832, 10.113], [4.597, 8.189, 5.747], [6.177, 4.528, 7.685], [0.676, 4.201, 8.311], [3.402, 1.291, 9.735], [8.748, 3.639, 7.587], [8.982, 10.395, 5.079], [0.025, 6.37, 11.04], [6.578, 5.712, 9.849], [1.889, 9.407, 6.648], [8.011, 6.479, 7.571], [9.702, 2.213, 9.518], [7.724, 0.727, 8.754], [2.229, 4.18, 8.987], [4.516, 2.015, 8.351], [4.203, 1.744, 11.112], [9.978, 0.842, 7.295], [9.97, 1.032, 5.679], [5.452, 10.163, 7.395], [8.366, 7.775, 5.256], [2.395, 2.769, 9.739], [2.732, 6.909, 6.953], [1.901, 0.406, 9.786], [0.962, 0.732, 5.072], [6.659, 4.09, 11.96], [6.904, 7.004, 15.549], [3.567, 6.516, 10.919], [9.45, 2.54, 5.32], [2.49, 1.681, 6.809], [4.943, 6.109, 11.765], [7.912, 9.303, 5.597], [4.886, 9.214, 10.34], [6.389, 9.089, 9.592], [9.066, 6.73, 6.311], [7.948, 8.182, 15.864], [4.341, 6.862, 6.607], [4.889, 5.607, 5.702], [6.49, 5.58, 11.489], [9.337, 5.275, 5.629], [9.733, 3.718, 8.873], [5.016, 9.598, 11.874], [0.046, 7.358, 6.641], [2.842, 5.368, 9.964], [9.038, 4.623, 10.004], [7.828, 9.237, 7.231], [9.435, 9.219, 20.836], [1.009, 3.686, 17.437], [2.693, 4.861, 14.209], [0.048, 0.47, 20.557], [6.766, 7.469, 21.927], [5.615, 2.219, 22.366], [4.176, 2.217, 20.847], [2.807, 9.211, 22.309], [1.503, 8.892, 18.301], [0.363, 5.72, 22.372], [6.21, 3.83, 17.388], [5.616, 5.723, 22.366], [4.228, 2.783, 13.839], [9.132, 2.176, 18.571], [6.767, 3.97, 21.932], [2.806, 5.714, 22.32], [4.208, 7.288, 16.579], [0.048, 3.968, 20.56], [9.432, 2.22, 20.839], [3.068, 7.507, 18.181], [2.77, 0.468, 20.361], [5.295, 3.967, 20.55], [2.806, 2.21, 22.325], [8.77, 0.921, 16.212], [9.434, 5.72, 20.835], [1.48, 6.414, 17.566], [0.363, 2.217, 22.376], [6.321, 1.044, 18.203], [3.628, 2.234, 18.668], [1.069, 0.862, 17.221], [3.626, 0.627, 16.562], [4.865, 0.948, 13.009], [5.171, 2.04, 17.055], [7.101, 6.063, 18.063], [10.353, 7.553, 18.188], [5.297, 7.466, 20.541], [4.178, 5.716, 20.846], [2.773, 7.455, 20.361], [8.054, 2.223, 22.304], [5.654, 5.9, 16.787], [0.684, 2.068, 14.859], [3.992, 5.641, 18.628], [1.515, 7.465, 21.946], [1.513, 3.964, 21.952], [8.023, 3.969, 20.347], [1.632, 9.205, 15.188], [2.592, 0.176, 18.322], [8.023, 0.474, 20.347], [6.764, 0.47, 21.93], [9.573, 5.728, 18.741], [10.213, 2.296, 16.682], [8.054, 9.22, 22.297], [2.727, 4.022, 18.19], [5.512, 10.131, 14.414], [8.115, 0.301, 18.115], [2.77, 3.957, 20.368], [0.364, 9.217, 22.373], [4.18, 9.216, 20.838], [9.325, 9.243, 18.736], [1.515, 0.465, 21.948], [8.875, 3.916, 16.375], [0.051, 7.47, 20.552], [8.072, 4.364, 18.204], [5.615, 9.219, 22.36], [8.055, 5.723, 22.299], [6.323, 1.937, 15.482], [8.025, 7.467, 20.344], [4.002, 9.263, 18.727], [3.69, 3.659, 16.385], [5.293, 0.469, 20.545], [7.315, 0.349, 14.739], [2.041, 0.545, 15.26], [1.81, 2.885, 12.578], [7.958, 3.075, 12.857], [0.374, 5.419, 15.273], [3.958, 8.105, 14.192], [9.662, 4.278, 12.592], [0.98, 8.877, 11.298], [-0.078, 8.671, 14.815], [8.658, 7.77, 13.072], [7.955, 6.311, 11.876], [7.329, 9.386, 16.75], [9.436, 7.623, 16.375], [6.435, 2.686, 9.965], [2.945, 0.54, 13.472], [7.028, 3.65, 15.572]]}, "run_times": ["melt and quench of 2 cells with the learned potential PET-MAD, 64 runs (158 atoms): 1,966 to 4,964 s each on 4 vCPUs (AMD EPYC, Intel Xeon).", "r²SCAN relaxation, 126 runs (158 atoms): 101 to 1,729 s each on 16 vCPUs (AMD EPYC, Intel Xeon).", "HSE06 single point, 4 runs (158 atoms): 410 to 620 s each on 16 vCPUs (AMD EPYC)."]}